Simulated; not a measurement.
{"formula": "RbPbBr3", "space_group": "Cmcm", "property": "relaxed structure and formation energy", "method": {"name": "r²SCAN+rVV10", "program": "dft"}, "notes": ["A learned potential took the relaxation's first steps, and DFT finished it. No distortion of lower symmetry was looked for, except any that an order of spins or orbitals brings, so the crystal may be unstable against one.", "The values with spin–orbit coupling rest on a further run, with no atom moved. All the others leave it out. In our tests on four compounds of Pb, formation energies lay 0.12 eV per atom below measured enthalpies on average without the coupling, and 0.03 below with it.", "The hull is built from a list of measured and predicted phases of these elements, in the same method. Most of those were relaxed by a learned potential and then loosely by DFT, which in a few left the potential's cell as it was.", "Without spin–orbit coupling, which lowers free atoms of Tl, Pb, Bi and Po, the cohesive energy is too high.", "A label such as Br1 counts that element's sites, in the structure's order.", "The formation energy is relative to bcc Rb, fcc Pb and solid Br₂.", "The relaxed crystal is itself among the listed phases, one from the Materials Project.", "Without spin–orbit coupling, the gap in r²SCAN+rVV10 of a halide of Tl or Pb is typically about 10% too narrow.", "With spin–orbit coupling a gap in r²SCAN+rVV10 is usually too narrow, so it needn't be nearer the real one than the gap without."], "values": {"formation_energy_eV_per_atom": -1.45, "energy_above_hull_meV_per_atom": 8, "cohesive_energy_eV_per_atom": 3.13, "band_gap_eV": 3.13, "gap_is_direct": false, "least_direct_gap_eV": 3.2, "density_g_per_cm3": 5.0, "volume_Å3_per_atom": 35.39, "magnetic_order": "none", "formation_energy_with_spin_orbit_eV_per_atom": -1.392, "band_gap_with_spin_orbit_eV": 2.34, "least_direct_gap_with_spin_orbit_eV": 2.41, "dimensions_of_bonding": 3, "is_polar": false, "nearest_neighbours_Å": {"Pb–Br": 2.98, "Rb–Br": 3.4}, "neighbours": {"Rb": "8 Br (2 at 3.40, 4 at 3.50 and 2 at 3.73 Å)", "Pb": "6 Br (2 at 2.98 and 4 at 3.05 Å) [PbBr₆ octahedron]", "Br1": "2 Pb at 2.98 Å (142° apart) and 2 Rb at 3.40 Å", "Br2": "2 Pb at 3.05 Å (93° apart) and 3 Rb (2 at 3.50 and 1 at 3.73 Å)"}, "lowest_mixture_of_other_formulas": [{"formula": "RbPb2Br5", "space_group": "I4/mcm", "share_of_atoms": 0.686, "formation_energy_eV_per_atom": -1.324, "structure_is_from": "the Materials Project"}, {"formula": "Rb4PbBr6", "space_group": "R-3c", "share_of_atoms": 0.314, "formation_energy_eV_per_atom": -1.75, "structure_is_from": "the Materials Project"}], "energy_above_that_mixture_meV_per_atom": 8}, "structure": {"cell": {"a": 4.418, "b": 14.231, "c": 11.259}, "sites": [["Rb", "4c", 0, 0.25, 0.25], ["Pb", "4a", 0, 0, 0], ["Br", "4c", 0, 0.9318, 0.25], ["Br", "8f", 0, 0.3583, 0.5514]], "relaxed_in": "r²SCAN+rVV10", "before_relaxation": {"source": "a calculated one from the Materials Project", "space_group": "Cmcm", "cell": {"a": 4.458, "b": 14.694, "c": 11.228}, "sites": [["Rb", "4c", 0, 0.2502, 0.25], ["Pb", "4a", 0, 0, 0], ["Br", "4c", 0, 0.927, 0.25], ["Br", "8f", 0, 0.3628, 0.5535]]}}, "notes_on_the_results": {"notes": ["Through its 6 Br, Pb shares edges with 2 Pb, and corners with 2 Pb (Pb–Br–Pb 142°). That count leaves out Rb.", "Another structure of this formula, one built by analogy with a form of CsPbBr₃, in space group Pnma, lies 10 meV per atom above the crystal.", "No moments survive from a start with parallel spins.", "The band gap is indirect, from a point near k = (0.27, 0, 0) to the zone-boundary point k = (0, 1, 0). The least direct gap lies at the zone-boundary point k = (0, 1, 0). Here k is in the reciprocal axes of the conventional cell."], "on_the_method": {"known_error": "On compounds with a large volume per atom in our tests, it missed measured formation enthalpies by 0.06 eV per atom and volumes by 1.7% on average. Its competing phases and elements may have used any of our builds. Put on one zero, their energies agreed within 0.13 meV per atom in nine of ten, but about one magnetic run in fifty ended in another state."}}, "run_times": {"relaxation_and_ground_state": ["r²SCAN+rVV10 single point, 2 runs (10 atoms, 24 k-points): 5 s and 16 s (spin-polarised) on 4 vCPUs.", "r²SCAN+rVV10 relaxation (10 atoms, 24 k-points, 6 steps): 7 s on 16 vCPUs (AMD EPYC).", "r²SCAN+rVV10 relaxation (10 atoms, 120 k-points, 3 steps): 3 s on one H100 GPU.", "r²SCAN+rVV10 single point with band energies, 3 runs (10 atoms, 24 k-points): from 9 s (bands at 16 k-points) to 13 s (bands at 56 k-points) on 4 vCPUs (Intel Xeon), summing to 33 s.", "r²SCAN+rVV10+SOC single point with band energies (10 atoms, 24 k-points, bands at 10 k-points): 6 s on 16 vCPUs (Intel Xeon 6975P-C).", "r²SCAN+rVV10+SOC single point with band energies (10 atoms, 24 k-points, with a search for the band edges over many further k-points): 3 s on one H100 GPU.", "Together these used 7.1 vCPU-minutes and 6 s of an H100."]}}